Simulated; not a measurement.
{"formula": "NbRuP", "space_group": "Pnma", "property": "Seebeck coefficient against doping and temperature", "of": {"carriers": "electrons"}, "method": {"name": "Boltzmann equation at a constant relaxation time, on r²SCAN's bands with spin–orbit coupling", "program": "The DFT code and BoltzTraP2 26.3.1", "known_error": "In our tests on six undoped semimetals at 300 K, it had the wrong sign in four, and missed the measured coefficients by 9 to 177 μV/K. In later tests with the DFT code on ScAs and WSi₂, whose bands overlap by over 1 eV, it had the right signs, and missed their small coefficients by up to 7 μV/K. Our only test on a doped crystal whose bands overlap by over 0.1 eV in r²SCAN was Cu₃SbSe₄, which is really a semiconductor, and there it missed measured coefficients by up to 340 μV/K."}, "notes": ["BoltzTraP2 interpolated the bands from 774 k-points that symmetry leaves distinct, and misses further points near the edges by about 3 meV.", "Each mass is that of one parabolic band with as many electrons and the same conductivity or Seebeck coefficient. Those are of the electrons alone, and count the undoped crystal's own among them.", "The values without an axis are for grains of all orientations side by side.", "While one sign of carrier conducts, the coefficient depends on how the relaxation time changes with energy, and not on its length. The second set of values has scattering in proportion to the density of states, which in doped crystals missed measurements by more, nearly always falling short, and sometimes had the wrong sign. Among undoped semimetals it had the measured sign in CoSi, NbP, NbAs, TaAs and ScAs, but on r²SCAN's bands not in Fe₂VAl.", "Doping only moves the Fermi level in the static crystal's bands, which is crude at 10²¹ per cm³. Phonon drag and polarons are left out, and whether the crystal can be so doped or so heated isn't calculated."], "caution": "Some of these results are doubtful; see the notes after them.", "values": {"net_doping_per_cm3": [1e+18, 1e+19, 1e+20, 1e+21], "seebeck_coefficient_microvolt_per_K": {"300 K": [-4, -4, -4, -8], "600 K": [-9, -9, -9, -16], "900 K": [-10, -10, -11, -17]}, "seebeck_coefficient_with_scattering_by_density_of_states_microvolt_per_K": {"300 K": [-10, -10, -9, 3], "600 K": [-8, -8, -7, 3], "900 K": [-5, -5, -5, 3]}, "seebeck_coefficient_by_axis_microvolt_per_K": {"a": {"300 K": [-19, -19, -19, -17], "600 K": [-32, -32, -32, -29], "900 K": [-34, -34, -34, -30]}, "b": {"300 K": [1, 1, 1, -1], "600 K": [-1, -1, -2, -10], "900 K": [-6, -6, -7, -16]}, "c": {"300 K": [16, 16, 15, 3], "600 K": [23, 22, 21, 3], "900 K": [25, 25, 23, 7]}}, "conductivity_over_relaxation_time_1e18_per_ohm_m_s": {"300 K": [75, 75, 76, 79], "600 K": [78, 78, 78, 81], "900 K": [81, 81, 81, 84]}, "conductivity_over_relaxation_time_by_axis_1e18_per_ohm_m_s": {"a": {"300 K": [91, 91, 92, 110], "600 K": [92, 92, 93, 110], "900 K": [93, 93, 94, 100]}, "b": {"300 K": [90, 90, 90, 90], "600 K": [92, 92, 92, 94], "900 K": [97, 97, 97, 99]}, "c": {"300 K": [45, 45, 44, 40], "600 K": [48, 48, 48, 45], "900 K": [53, 53, 53, 51]}}, "undoped_seebeck_coefficient_microvolt_per_K": {"300 K": -4, "600 K": -9, "900 K": -10}, "undoped_seebeck_coefficient_with_scattering_by_density_of_states_microvolt_per_K": {"300 K": -10, "600 K": -8, "900 K": -5}, "undoped_seebeck_coefficient_by_axis_microvolt_per_K": {"a": {"300 K": -19, "600 K": -32, "900 K": -34}, "b": {"300 K": 1, "600 K": -1, "900 K": -6}, "c": {"300 K": 16, "600 K": 23, "900 K": 25}}, "undoped_conductivity_over_relaxation_time_1e18_per_ohm_m_s": {"300 K": 75, "600 K": 78, "900 K": 81}, "undoped_conductivity_over_relaxation_time_by_axis_1e18_per_ohm_m_s": {"a": {"300 K": 91, "600 K": 92, "900 K": 93}, "b": {"300 K": 90, "600 K": 92, "900 K": 97}, "c": {"300 K": 45, "600 K": 48, "900 K": 53}}, "undoped_carriers_of_each_sign_per_cm3": {"300 K": 8.5e+20, "600 K": 1e+21, "900 K": 1.3e+21}, "fermi_level_above_the_conduction_band_bottom_eV": {"300 K": [0.19, 0.19, 0.19, 0.25], "600 K": [0.19, 0.19, 0.19, 0.25], "900 K": [0.19, 0.19, 0.19, 0.24]}, "conductivity_mass_in_electron_masses": {"300 K": [0.53, 0.53, 0.54, 0.64], "600 K": [0.62, 0.62, 0.63, 0.73], "900 K": [0.77, 0.77, 0.78, 0.88]}, "seebeck_mass_in_electron_masses": {"300 K": [1.2, 1.2, 1.2, 1.3], "600 K": [1.4, 1.4, 1.4, 1.4], "900 K": [1.5, 1.5, 1.5, 1.5]}, "highest_power_factor_over_relaxation_time_1e10_W_per_m_K2_s": {"300 K": 0.46, "600 K": 2.1, "900 K": 2.5}, "doping_at_that_power_factor_per_cm3": {"300 K": 1e+21, "600 K": 1e+21, "900 K": 1e+21}, "seebeck_coefficient_at_that_power_factor_microvolt_per_K": {"300 K": -8, "600 K": -16, "900 K": -17}, "overlap_of_these_bands_eV": 0.36}, "structure": {"cell": {"a": 6.344, "b": 3.718, "c": 7.166}, "sites": [["Nb", "4c", 0.0241, 0.25, 0.172], ["Ru", "4c", 0.1449, 0.25, 0.5625], ["P", "4c", 0.27, 0.25, 0.8758]], "relaxed_in": "r²SCAN", "starting_structure": "a calculated one from the Materials Project"}, "ground_state": {"method": "r²SCAN", "program": "dft", "energy_above_hull_meV_per_atom": 0, "magnetic_order": "none"}, "notes_on_the_results": {"notes": ["The undoped crystal's own electrons and holes change the coefficient by 10 μV/K or more up to 10²¹ per cm³ at 300 K, up to 10²¹ at 600 K and up to 10²¹ at 900 K, and the second set's often at heavier doping and lower temperature too. Those values hang on the overlap, and on giving electrons and holes the same relaxation time. r²SCAN can close a real gap. HSE06 gives these bands no gap.", "The bands have an overlap of 0.36 eV, against an overlap of 0.40 eV without spin–orbit coupling. A narrow gap or an overlap can change much with the method, and these results with it.", "Within 0.3 eV of their bottom, the conduction bands have minima at a point near k = (0.33, 0.01, 0.47) (4 valleys), at a point near k = (0.25, 0, 0) (2 valleys, 0.01 eV higher), at a point near k = (0.18, 0, 0.3) (4 valleys, 0.02 eV higher) and at a point near k = (0, 0.22, 0.28) (4 valleys, 0.29 eV higher). Here k is in the reciprocal axes of the conventional cell. Valleys with a barrier of under 15 meV between them count as one.", "If the real crystal has a gap, even HSE06 may leave it too narrow or closed, since the structure was relaxed without one, which can move the bonds that set it.", "The undoped values hang on the overlap, and the coefficient above all on the assumption that electrons and holes have the same relaxation time.", "The highest power factor is sought among the dopings of 10¹⁷ to 10²¹ per cm³ that give the coefficient the carriers' own sign, and leave the Fermi level within 0.5 eV of the overlap. At 300, 600 and 900 K it is still rising at one of those limits. At 300, 600 and 900 K its coefficient is under 100 μV/K in size, so the carriers' own conduction of heat would leave a poor thermoelectric."]}, "run_times": {"this_property": ["r²SCAN+SOC single point with band energies, 4 runs (12 atoms, 320 k-points): from 26 s (bands at 52 k-points) to 63 s (bands at 260 k-points) on 16 vCPUs (AMD EPYC), summing to 3.3 min.", "BoltzTraP2, band interpolation and Boltzmann transport (12 atoms, 16 bands, 774 irreducible k-points): 27 s on 4 vCPUs (Intel Xeon).", "BoltzTraP2, band interpolation and search for valleys (12 atoms, 16 bands, 774 irreducible k-points): 23 s on 4 vCPUs (Intel Xeon).", "Together these used 56 vCPU-minutes."]}}